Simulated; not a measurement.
{"formula": "CsAgUS3", "space_group": "Cmcm", "property": "lattice thermal conductivity", "of": {"temperature_K": 600}, "method": {"name": "the phonons' Boltzmann equation with three-phonon, four-phonon and isotope scattering but none by spins, and wave-like tunnelling between branches, on forces from r²SCAN+rVV10", "program": "The DFT code, phono3py 4.13 and FourPhonon 1.3, with our own scripts for the force constants", "known_error": "Our test against measurement left out runs that failed such a check."}, "notes": ["The forces are those of the ferromagnetic state that was calculated, at 0 K. Heat that the spins carry is left out, and so is their scattering of phonons. That scattering would lower the lattice's part, above all where the spins are disordered. In our test at 300 K, MnF₂, MnO and MnTe, and NiO and Fe₂O₃ with a U, came out at 0.7 to 1.4 times their measured conductivities, but Cr₂O₃ at 3.4 times.", "An element's sites are numbered in the order in which the structure lists them.", "Wavevectors q are in the reciprocal axes of the conventional cell.", "The vibrations are calculated without spin–orbit coupling, which can shift them with such heavy atoms.", "The remaining notes are on the crystal's structure and ground state.", "A partly filled 5f shell has several states in r²SCAN, and a calculation can end in one that is up to 0.1 eV per atom above the lowest, with another gap and another ranking of the magnetic orders.", "The ground state's moments on uranium are the spins alone, without the orbital moments that spin–orbit coupling brings. The real moments on uranium, and their order, may be quite different, or they may vanish.", "r²SCAN puts the filled 5f levels of uranium too high and the empty ones too low, so the real gap may be much wider than r²SCAN's.", "The ground state's two gaps alone don't show whether spin–orbit coupling has inverted the bands.", "With spin–orbit coupling a gap in r²SCAN+rVV10 is usually too narrow, unless the bands are inverted, so it needn't be nearer the real one than the gap without.", "r²SCAN+rVV10 can choose the wrong magnetic order, or give one to a crystal that really has none."], "caution": "Some of these results are doubtful; see the notes after them.", "values": {"conductivity_W_per_m_K": null}, "structure": {"cell": {"a": 4.098, "b": 15.137, "c": 10.534}, "sites": [["Cs", "4c", 0, 0.2593, 0.25], ["Ag", "4c", 0, 0.5461, 0.25], ["U", "4a", 0, 0, 0], ["S", "4c", 0, 0.9464, 0.25], ["S", "8f", 0, 0.3816, 0.5393]], "relaxed_in": "r²SCAN+rVV10", "starting_structure": "a measured one from the Crystallography Open Database"}, "ground_state": {"method": "r²SCAN+rVV10", "program": "dft", "energy_above_hull_meV_per_atom": 0, "magnetic_order": "ferromagnetic", "kind_of_order_is_decided_in_this_method": false}, "notes_on_the_results": {"notes": ["The conductivity isn't settled, since the fitted force constants miss the harmonic forces by 5.8%, where the limit is 5%. That is a failure of the fit, which in a magnet or a metal can come of the electrons changing their state as the atoms move.", "The fitted force constants miss the cubic forces by 27.1%, where the limit is 25%. That is a failure of the fit, which in a magnet or a metal can come of the electrons changing their state as the atoms move. In displacements as large as thermal motion's at 600 K the cubic forces are 34.0% of the harmonic ones, and we trust force constants of the lattice at rest only up to 30%. Its phonons' widths are on average 5.7% of their frequencies. The solution itself came to 1.04 W/(m K), as a mean over directions. That and the figures below may be far off, and count as no values. In our tests, crystals that were too anharmonic mostly came out at 0.4 to 0.9 times their measured conductivities, but CuI at 4 times. The force constants were fitted to the forces in 118 randomly displaced supercells, with Born charges found by perturbation theory with PBEsol+U, on the crystal as relaxed in that, with a U of 4 eV on uranium.", "By direction, the solution came to 1.53 W/(m K) along a, 0.48 along b and 1.12 along c.", "The heat capacity is 1.50 MJ/(m³ K). In displacements as large as classical thermal motion's, the cubic forces are 34% of the harmonic ones. The strongest bonds set that figure, which says little of a loosely held atom. Over all the modes, most of which carry little heat, the phonons' widths are on average 5.7% of their frequencies. Four-phonon collisions make 14% of the scattering of those that carry the heat.", "Half of the heat is carried by phonons below 42 cm⁻¹, and nine tenths below 108, in a spectrum that reaches 286. Half is carried by free paths of over 7.5 nm, in modes that hold 2.5% of the heat capacity. Half is carried by phonons that are faster than 1.6 km/s, and half by those that live longer than 5.4 ps. These medians follow whichever modes still carry the heat, so more scattering can raise them. Those figures are of the mean over directions. In the worst one, half of the heat is carried by modes that hold 0.50% of the heat capacity, and the carriers' velocities have a median component that way of 1.1 km/s, and their lifetimes a median of 7.6 ps. In the best, those are 2.3%, 1.3 km/s and 5.0 ps.", "By frequency, in steps of 20 cm⁻¹ from zero, the shares of the heat are 16, 32, 21, 11, 8, 5, 0, 1 and 2%, with 4% above 180. By branch, counted from the lowest at each wavevector, the first 6 carry 15, 18, 23, 5, 4 and 2%, and the other 30 together 33%.", "These are the 8 modes with the largest shares of the heat on this mesh of 750 wavevectors, each with its number of equivalent wavevectors, its frequency, speed and lifetime, and their joint share: branch 3 at q = (1/15, 0, 0), ×2, 20 cm⁻¹, 3.5 km/s, 36 ps, 3.2%; branch 2 at q = (0, 0, 1/5), ×2, 13 cm⁻¹, 2.0 km/s, 56 ps, 1.9%; branch 3 at q = (1/15, 1/5, 1/5), ×8, 32 cm⁻¹, 3.4 km/s, 6.6 ps, 1.7%; branch 3 at q = (1/15, 0, 1/5), ×4, 30 cm⁻¹, 3.5 km/s, 9.1 ps, 1.5%; branch 2 at q = (1/15, 0, 1/5), ×4, 22 cm⁻¹, 2.5 km/s, 17 ps, 1.4%; branch 3 at q = (1/15, 1/5, 0), ×4, 23 cm⁻¹, 3.3 km/s, 10 ps, 1.3%; branch 2 at q = (1/15, 0, 0), ×2, 12 cm⁻¹, 2.1 km/s, 43 ps, 1.3%; branch 3 at q = (0, 1/5, 0), ×2, 12 cm⁻¹, 2.7 km/s, 34 ps, 1.2%. The modes nearest Γ also stand for the longer waves that the mesh misses, so their shares, and those of the lowest frequencies, depend on the mesh.", "It would be 18% higher without four-phonon scattering, the same with one isotope of each element, and 3% lower by relaxation times, which treat every collision as resisting the flow. Tunnelling between modes gives 12% of it, or 0.13 W/(m K), which is left out of the shares of the heat above. Our own correction for the longest sound waves, which phono3py's mesh samples poorly, gives 8% of the conductivity. In grains of 100 nm, whose walls scatter every phonon, it is 0.91 W/(m K), or 88% as much. That includes 0.13 W/(m K) of tunnelling, which was calculated again with the walls' scattering added to the modes' widths. Of the heat in those grains, tunnelling aside, half is carried below 46 cm⁻¹ and nine tenths below 113, and the lowest three branches carry 50%. With tunnelling, the conductivity within such a grain is 1.33 W/(m K) along a, 0.41 along b and 0.99 along c. Tunnelling isn't calculated again for the mean values without four-phonon scattering and with one isotope of each element, but is held at 0.13 W/(m K).", "By the fitted force constants, the lowest optical mode at Γ is 45 cm⁻¹, moving the atoms mostly along a, with 91% of its kinetic energy on Cs; and the lowest mode of the waves that double the cell, at q = (0, 0, 1/2), is 26 cm⁻¹, moving the atoms mostly along b, with 37% of its kinetic energy on U, 23% on Ag, 23% on Cs and 17% on S (11% on S2). Under 40 cm⁻¹ the fit can be off by tens of cm⁻¹, and can hide a weak instability. A mode can be low because its atoms are heavy, so these shares needn't show which atom is held most loosely.", "At 600 K its phonons are strongly damped. Heat then also shifts their frequencies, which is left out, and can change the value by a third or more.", "Its stability wasn't tested further by a spectrum from frozen waves.", "The remaining notes are on the crystal's structure and ground state.", "The magnetic order is undecided, since the lowest states are too close to rank with confidence."]}, "run_times": {"this_property": ["Drawing of randomly displaced supercells: 1 s on 4 vCPUs (AMD EPYC).", "r²SCAN+rVV10 single point, 122 runs (spin-polarised): from 92 s (36 atoms, 3×3×3 k-mesh) to 33 min (60 atoms, 40 k-points) on 16 vCPUs (AMD EPYC), summing to 25 h.", "PBEsol+U single point, 6 runs (12 atoms, spin-polarised): from 16 s (20 k-points, light settings) to 53 s (48 k-points) on 4 vCPUs (AMD EPYC), summing to 3.6 min.", "PBEsol+U search for the lowest filling of the orbitals, 3 runs (12 atoms, 10 k-points, spin-polarised, light settings): 16 s to 4.5 min each on 4 vCPUs (AMD EPYC), summing to 7.8 min.", "PBEsol+U relaxation, 4 runs (12 atoms, spin-polarised): from 66 s (45 k-points, 5 steps) to 1.7 min (48 k-points, 7 steps) on 16 vCPUs (AMD EPYC), summing to 5.4 min.", "PBEsol+U single point with band energies, 3 runs (12 atoms, 120 k-points, spin-polarised): from 25 s (bands at 25 k-points) to 35 s (bands at 15 k-points) on 16 vCPUs (AMD EPYC), summing to 91 s.", "PBEsol+U DFPT permittivity and Born charges with their ground state (12 atoms, 60 k-points, 320-point k-mesh for the field's response in a reduced basis, spin-polarised): 4.3 min on 32 vCPUs (AMD EPYC).", "phono3py and FourPhonon, phonon Boltzmann transport with three-phonon scattering and randomly sampled four-phonon processes, after a fit of force constants to given forces (12 atoms, 750 three-phonon q-points): 3.6 min on 16 vCPUs (AMD EPYC).", "Together these used 408 vCPU-hours."]}}